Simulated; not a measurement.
{"formula": "Ag2TeS", "space_group": "P2_1", "property": "band gap", "method": {"name": "HSE06, without phonons or spin–orbit coupling, but for the values that name the coupling", "program": "dft", "known_error": "In our tests on 80 compounds of Cu or Ag, HSE06 missed the measured gap by 0.35 eV on average, and was usually too narrow."}, "notes": ["HSE06's band edges were sought on its k-mesh, at points where the ground state's bands lie at or near their edges, and where its own levels pointed to a narrower gap. So a place that symmetry doesn't fix is usually taken from those bands, and is only rough.", "The change that spin–orbit coupling makes to the gap is from HSE06 made self-consistent with it.", "Coordinates of k are in the reciprocal axes of the conventional cell."], "caution": "The crystal's structure or ground state is in some doubt; see the notes after the results.", "values": {"band_gap_eV": 1.18, "gap_type": "indirect", "valence_top_at": "near k = (0.26, 0, −0.1)", "conduction_bottom_at": "zone-boundary point k = (0.5, 0.5, −0.5)", "least_direct_gap_eV": 1.61, "least_direct_gap_at": "near k = (0.29, 0, −0.1)", "band_gap_with_spin_orbit_eV": 1.08, "least_direct_gap_with_spin_orbit_eV": 1.5}, "structure": {"cell": {"a": 4.499, "b": 9.388, "c": 4.676, "beta": 96.56}, "sites": [["Ag", "2a", 0.0813, 0, 0.0902], ["Ag", "2a", 0.1805, 0.7706, 0.6747], ["Te", "2a", 0.5065, 0.6591, 0.1364], ["S", "2a", 0.2479, 0.3706, 0.6246]], "relaxed_in": "r²SCAN", "starting_structure": "a calculated one from the Alexandria database"}, "ground_state": {"method": "r²SCAN", "program": "dft", "energy_above_hull_meV_per_atom": 69, "band_gap_eV": 0.68, "band_gap_with_spin_orbit_eV": 0.6, "magnetic_order": "none"}, "notes_on_the_results": {"notes": ["The remaining notes are on the crystal's structure and ground state.", "Another structure of this formula, one from Alexandria in space group Cmc2_1, lies 10 meV per atom below the crystal."]}, "run_times": {"this_property": ["HSE06 single point with band energies, 2 runs (8 atoms): 17 s (18 k-points, bands at 2 k-points) and 81 s (72 k-points, bands at 10 k-points) on 16 vCPUs (Intel Xeon).", "HSE06 single point (8 atoms, 72 k-points): 20 s on 16 vCPUs (Intel Xeon).", "HSE06+SOC single point with band energies (8 atoms, 18 k-points, bands at 2 k-points): 86 s on 16 vCPUs (Intel Xeon).", "Together these used 54 vCPU-minutes."]}}